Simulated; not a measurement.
{"film": "amorphous InGaZnO₄", "defect": "an oxygen vacancy", "method": "Plane-wave PAW DFT in VASP 6.6.1, with the potentials In_d, Ga_d_GW, Zn, O and H, at 450 eV, in a periodic amorphous cell of about 72 metal atoms, made self-consistent at the one k-point (¼, ¼, ¼). Each run begins with a rough one in PBEsol, which in a charged cell gives a BRMIX warning, as it starts from neutral atoms. Every run is a single point at a structure that r²SCAN relaxed in our DFT code, in a cell that a learned potential had quenched. A defect's structure is a minimum from a search about one site. It needn't be the lowest there, nor its charge the stable one. The cell has one defect for about 100 O, and a uniform background cancels any charge. Its O are matched to the perfect film's by the least movement, which also names any vacant site, and a distance from the defect is from the nearest of that site and its H. r²SCAN and LAK are meta-GGAs, and HSE06 is a screened hybrid. A quadrupole coupling, as NMR sees it, is C_Q = eQV_zz/h, where V_zz is the largest principal value in size of the electric field gradient at the nucleus, with the atoms at rest and no spin. η is that tensor's asymmetry, from 0 to 1, and near 1 the sign of C_Q means little. Q is 2.85783 for ²H, −25.58 for ¹⁷O, 772 for ¹¹⁵In, 107 for ⁷¹Ga and 122 for ⁶⁷Zn, in mb (Pyykkö, Mol. Phys. 116, 1328, 2018), the last good to 8%. The cores are frozen, so their polarisation is left out. The atoms described are any H, any hydroxyl's O, the nearest metal to any H on metal and, where electrons are trapped, the nearby metal or pair of metals whose spheres gain most s electrons in r²SCAN. Beside an H, those must also match the metals that hold the electrons in our DFT code. If that leaves no O or no metal, the most changed one is added, which is that within 4 Å whose 1s level the defect moves most, up or down. In, Ga and Zn count as bonded to O within 2.65, 2.35 and 2.5 Å, and to H within 2.45, 2.2 and 2.25, and H to O within 1.3.", "film's_making": "The film is modelled by 8 cubic, periodic and stoichiometric cells of 168 atoms, with no surface and no hydrogen of their own. A learned potential cooled each from a melt, at 10 K/ps from 1,900 to 700 K, at no pressure. r²SCAN relaxed the cells to zero pressure, though a cube keeps a shear stress of about 1 GPa, and aged them: it put a vacancy (neutral, and +2) or a proton at each O, or a hydride beside each metal atom, relaxed, undid that and relaxed again, and kept any form that was over 0.04 eV lower with no O–O or metal–metal bond. A wider search can still find lower ones. A sputtered or ALD film isn't made so, and its structure may differ.", "known_errors": "Against PySCF's r²SCAN with all electrons in 11 small molecules, the gradients at In, Ga and Zn were on average 10 to 12% too small with the usual potentials, and 2 to 4% with semicore ones, which free the next s and p shells. With either they were about 4% too small at O, and 3% too large at H. In four cells of amorphous InGaZnO₄, semicore potentials raised In's by 10%, Ga's by 9% and Zn's by 4%. No value here is corrected for that. In five defects' cells with the usual potentials, a cutoff of 600 eV or four k-points moved an element's in r²SCAN by under 1% on average. No larger cell was tried, and no second code has repeated a film.", "lab_check": "Against seven measured couplings of Zn, Ga and O in crystalline oxides and hydroxides, r²SCAN's median miss was 20%, which misses our bar of 15%, LAK's 20% and HSE06's 18%. r²SCAN's were 20 to 26% too small at three Ga, 43% at the one Zn, and up to 17% too large at three O. With semicore potentials, which we tried afterwards, its median miss was 18%. We found none at In or H, or in a film.", "series": "Quadrupole couplings: oxygen vacancies in amorphous InGaZnO₄", "cell": {"name": "cell 1, site 157, from a later search", "atoms_with_no_defect": "In24 Ga24 Zn24 O96", "side_Å": 12.93, "film's_density_g/cm³": 5.84}, "charge": "+2", "metals_about_the_vacant_site_in_the_perfect_film": "Zn4", "atoms_within_4_Å_of_the_defect_or_described_below,_by_their_numbers_in_this_cell,_xyz_in_Å": "the vacant site: 0.00 0.00 0.00; Zn 60: 0.48 1.10 1.92; O 145: 1.88 -0.12 1.30; Zn 49: 2.19 -0.92 -0.36; Zn 48: -1.03 1.83 -1.16; O 156: -2.53 -0.65 0.56; O 87: -1.99 0.46 -2.08; O 106: -1.73 2.36 0.48; O 144: 2.34 -0.10 -2.06; O 95: -0.58 -2.90 -1.26; O 85: 0.32 2.42 -2.24; Zn 64: -2.01 -2.26 1.40; Zn 62: -2.84 1.09 1.51; O 131: 1.66 2.53 1.54; O 124: -1.08 1.33 2.96; Ga 47: -3.30 -0.41 -1.11; O 102: 2.82 -2.64 -0.74; O 136: 1.09 -2.68 2.67; In 15: 3.50 1.48 1.11", "nuclei": [{"nucleus": "¹⁷O of atom 95", "is": "the most changed O within 4 Å", "neighbours_(and_how_many_O_each_metal_has)": "Ga at 1.84 Å (4 O), Zn at 2.02 Å (4 O), In at 2.11 Å (5 O)", "from_the_defect_Å": 3.22, "in_the_perfect_film": "Ga at 1.90 Å (4 O), Zn at 1.93 Å (3 O), Zn at 2.14 Å (4 O), In at 2.19 Å (5 O)", "moved_from_there_Å": 0.15, "in_the_perfect_film_in_r²SCAN": {"C_Q_MHz": 2.37, "η": 0.29}, "C_Q_MHz": {"r²SCAN": 4.01, "LAK": 3.85, "HSE06": 4.17}, "η": {"r²SCAN": 0.5, "LAK": 0.5, "HSE06": 0.49}}, {"nucleus": "⁶⁷Zn of atom 48", "is": "the most changed metal within 4 Å", "neighbours": "O at 1.83, 1.86 and 1.91 Å; nearest metal Ga at 2.94 Å", "from_the_defect_Å": 2.4, "in_the_perfect_film": "O at 1.89, 1.96, 1.98 and 1.98 Å; nearest metal Zn at 2.87 Å", "moved_from_there_Å": 0.44, "in_the_perfect_film_in_r²SCAN": {"C_Q_MHz": -12.3, "η": 0.23}, "C_Q_MHz": {"r²SCAN": 56.3, "LAK": 57.2, "HSE06": 57.2}, "η": {"r²SCAN": 0.33, "LAK": 0.32, "HSE06": 0.37}}], "other_atoms_within_4_Å": {"columns": "the atom (and its neighbours), its distance from the defect in Å, C_Q in MHz in the perfect film in r²SCAN, the same here in r²SCAN, LAK and HSE06, and η here in r²SCAN", "rows": ["Zn 60 (3 O, was 4 O) 2.26 24.0 46.7 47.5 47.7 0.46", "O 145 (In2Zn2) 2.29 -2.95 -3.36 -3.22 -3.40 0.61", "Zn 49 (3 O, was 4 O) 2.40 29.9 56.5 57.4 57.2 0.17", "O 156 (GaZn2) 2.67 4.11 5.41 5.09 5.54 0.86", "O 87 (Ga2Zn) 2.92 4.93 4.97 4.45 5.19 0.65", "O 106 (GaZn2) 2.97 4.79 4.67 4.35 4.84 0.16", "O 144 (GaZn2) 3.12 4.93 4.73 4.37 4.87 0.14", "O 85 (InZn2) 3.32 -5.34 4.20 3.78 4.38 0.91", "Zn 64 (4 O, was 3 O) 3.34 50.4 -32.5 -32.9 -34.0 0.80", "Zn 62 (5 O) 3.39 -18.0 -13.5 -13.9 -13.7 0.91", "O 131 (InGaZn, was InGaZn2) 3.39 -3.56 -3.07 -2.94 -3.17 0.54", "O 124 (InZn3) 3.42 3.74 3.73 3.51 3.88 0.70", "Ga 47 (4 O) 3.51 8.4 10.7 10.7 11.1 0.89", "O 102 (In2Zn) 3.94 3.34 2.46 2.24 2.61 0.04", "O 136 (InGaZn) 3.94 4.85 4.73 4.36 4.94 0.59", "In 15 (6 O) 3.96 266 165 163 175 0.46"]}, "run_times": ["r²SCAN ground state, with core levels and field gradients, in VASP, 2 runs (167 to 168 atoms): 577 to 638 s each on 16 vCPUs (AMD EPYC, Intel Xeon).", "LAK ground state, with core levels and field gradients, in VASP (167 atoms): 651 s on 16 vCPUs (AMD EPYC).", "HSE06 ground state, with core levels and field gradients, in VASP (167 atoms): 3,214 s on 16 vCPUs (AMD EPYC)."]}